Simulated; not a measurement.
{"formula": "NaEuP2S6", "space_group": "P-1", "property": "relaxed structure and formation energy", "method": {"name": "r²SCAN", "program": "dft", "known_error": "On compounds other than oxides and halides in our tests, it missed measured formation enthalpies by 0.06 eV per atom and volumes by 1.6% on average. Its competing phases and elements may have used any of our builds. Put on one zero, their energies agreed within 0.13 meV per atom in nine of ten, but about one magnetic run in fifty ended in another state."}, "notes": ["A learned potential took the relaxation's first steps, and DFT finished it. No distortion of lower symmetry was looked for, except any that an order of spins or orbitals brings, so the crystal may be unstable against one.", "The hull is built from a list of measured and predicted phases of these elements, in the same method. Most of those were relaxed by a learned potential and then loosely by DFT, which in a few left the potential's cell as it was.", "A label such as P1 counts that element's sites, in the structure's order.", "Our list of phases has no other structure of this formula, so none was compared.", "r²SCAN can make the volume of a compound of divalent Eu 5% too small.", "r²SCAN can choose the wrong magnetic order in a metal."], "caution": "Some of these results are doubtful; see the notes after them.", "structure": {"cell": {"a": 7.038, "b": 7.313, "c": 9.228, "alpha": 87.45, "beta": 87.35, "gamma": 88.48}, "sites": [["Na", "2i", 0.0278, 0.1019, 0.211], ["Eu", "2i", 0.4862, 0.6168, 0.2496], ["P", "2i", 0.145, 0.5385, 0.5339], ["P", "2i", 0.4359, 0.8914, 0.9363], ["S", "2i", 0.1299, 0.5375, 0.7522], ["S", "2i", 0.1949, 0.7843, 0.435], ["S", "2i", 0.2084, 0.8012, 0.0595], ["S", "2i", 0.3255, 0.3394, 0.4592], ["S", "2i", 0.3567, 0.3081, 0.0647], ["S", "2i", 0.3725, 0.0088, 0.7431]], "relaxed_in": "r²SCAN", "before_relaxation": {"source": "a guess, made by putting other elements into another crystal's structure, and relaxing or resizing it with learned potentials", "space_group": "P-1", "cell": {"a": 7.061, "b": 7.295, "c": 9.275, "alpha": 87.01, "beta": 87.35, "gamma": 87.78}, "sites": [["Na", "2i", 0.0279, 0.1077, 0.2136], ["Eu", "2i", 0.4846, 0.6195, 0.2521], ["P", "2i", 0.1443, 0.5401, 0.532], ["P", "2i", 0.4357, 0.8916, 0.9369], ["S", "2i", 0.1321, 0.5333, 0.7496], ["S", "2i", 0.1915, 0.7869, 0.4359], ["S", "2i", 0.2098, 0.805, 0.0598], ["S", "2i", 0.3265, 0.3411, 0.4585], ["S", "2i", 0.3593, 0.3111, 0.0637], ["S", "2i", 0.3726, 0.008, 0.744]]}}, "values": {"formation_energy_eV_per_atom": -0.977, "energy_above_hull_meV_per_atom": 17, "cohesive_energy_eV_per_atom": 3.75, "band_gap_eV": 0.0, "states_at_fermi_level_per_eV_per_atom": 0.55, "unenhanced_sommerfeld_coefficient_mJ_per_K2_per_mol_of_atoms": 1.3, "density_g_per_cm3": 3.01, "volume_Å3_per_atom": 23.69, "magnetic_order": "ferromagnetic", "kind_of_order_is_decided_in_this_method": true, "net_moment_μB_per_formula_unit": 6.0, "dimensions_of_bonding": 3, "is_polar": false, "nearest_neighbours_Å": {"P–S": 2.01, "Na–S": 2.86, "Eu–S": 2.89}, "neighbours": {"Na": "6 S at 2.86 to 3.27 Å [2 more S at 3.68 to 3.69 Å]", "Eu": "8 S at 2.89 to 3.09 Å", "P1 and P2": "3 S at 2.01 to 2.04 Å and 1 P at 2.25 to 2.26 Å", "S1 and S6": "1 P at 2.01 Å, 1 Na at 2.86 to 2.96 Å and 1 Eu at 2.90 to 2.94 Å", "S2": "1 P at 2.01 Å, 1 Eu at 2.89 Å and 1 Na at 3.27 Å", "S3": "1 P at 2.03 Å, 2 Na at 2.89 and 3.11 Å and 1 Eu at 2.95 Å", "S4": "1 P at 2.03 Å and 2 Eu at 2.95 and 3.08 Å", "S5": "1 P at 2.04 Å, 1 Na at 3.03 Å and 2 Eu at 3.07 and 3.09 Å"}, "shortest_distances_of_other_pairs_Å": {"Na–P": 3.59}, "lowest_mixture_of_other_formulas": [{"formula": "EuPS3", "space_group": "P2_1/c", "share_of_atoms": 0.5, "formation_energy_eV_per_atom": -1.291, "structure_is_from": "the Materials Project"}, {"formula": "Na2P2S6", "space_group": "P2_1/m", "share_of_atoms": 0.5, "formation_energy_eV_per_atom": -0.697, "structure_is_from": "the Materials Project"}], "energy_above_that_mixture_meV_per_atom": 17}, "notes_on_the_results": {"notes": ["The states at the Fermi level are averaged over about 0.1 eV. Its bands overlap so little that this average may be what gives it most of them, so they and the Sommerfeld coefficient are only rough.", "Through its 6 S, Na shares edges with 1 Na, 1 Eu and 1 P, and corners with 5 Eu and 4 P. Through its 8 S, Eu shares edges with 1 Na, 2 Eu and 3 P, and corners with 5 Na and 2 P. Through its 3 S, P1 shares edges with 2 Eu, and corners with 2 Na. Through its 3 S, P2 shares edges with 1 Na and 1 Eu, and corners with 2 Na and 2 Eu.", "The formation energy is relative to bcc Na, distorted bcc Eu (antiferromagnetic in r²SCAN), black P (measured enthalpies usually start from red P or else from white P, which lies higher) and orthorhombic S₈.", "The relaxed crystal is itself among the listed phases, one built by analogy with a form of NaErP₂S₆.", "It has no gap, as the valence and conduction bands overlap, by at least 0.08 eV. r²SCAN puts europium's filled 4f states too high, which often closes a gap, and then makes its magnetic order unreliable. In that functional the crystal's electrons nearly fill whole bands, so the real one may well be a semiconductor."]}, "run_times": {"relaxation_and_ground_state": ["The learned potential PET-OMat, first guess at the structure, which DFT may not use (20 atoms): 11 s on 4 vCPUs (AMD EPYC).", "r²SCAN single point, 28 runs (spin-polarised): from 9 s (20 atoms, 72 k-points, light settings) to 3.7 min (40 atoms, 128 k-points) on 16 vCPUs, summing to 26 min.", "r²SCAN relaxation, 2 runs (spin-polarised): 90 s (20 atoms, 80 k-points, 6 steps) and 3.4 min (40 atoms, 48 k-points, 7 steps) on 16 vCPUs (Intel Xeon).", "r²SCAN single point with band energies, 3 runs (20 atoms, 256 k-points, spin-polarised): from 44 s (bands at 15 k-points) to 4.1 min (bands at 29 k-points) on 16 vCPUs, summing to 8.3 min.", "Together these used 10 vCPU-hours."]}}